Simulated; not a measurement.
{"formula": "BaLa2MnS5", "space_group": "I4/mcm", "property": "magnetic ground state among collinear orders", "method": {"name": "r²SCAN", "program": "dft", "known_error": "On insulators without a U in our tests, it told rightly whether a magnet has a net moment or is an antiferromagnet in 124 of 135, missed measured ordered moments by 0.4 μB on average, and gave an order to 9 of 22 that really have none."}, "notes": ["The moments are spins alone, and a site's is that within a sphere whose radius is about 0.4 of its atom's shortest bond.", "A label such as S2 counts that element's sites, in the structure's order."], "caution": "Some of these results are doubtful; see the notes after them.", "structure": {"cell": {"a": 8.023, "c": 13.817}, "sites": [["Ba", "4a", 0, 0, 0.25], ["La", "8h", 0.1627, 0.6627, 0], ["Mn", "4b", 0, 0.5, 0.25], ["S", "4c", 0, 0, 0], ["S", "16l", 0.1514, 0.6514, 0.3646]], "relaxed_in": "r²SCAN", "starting_structure": "a measured one from the Crystallography Open Database"}, "values": {"magnetic_order": "antiferromagnetic", "kind_of_order_is_decided_in_this_method": true, "net_moment_μB_per_formula_unit": 0.0, "site_moments_μB": {"Mn": [3.99, -3.99], "S2": [0.03, -0.03]}, "list_of_orders": [{"order": "the ground state's order (spins opposed in all of the Mn–Mn pairs at 5.67 Å and all at 6.91 Å)", "energy_meV_per_magnetic_atom": -26}, {"order": "spins opposed in half of the Mn–Mn pairs at 5.67 Å and all at 6.91 Å", "energy_meV_per_magnetic_atom": -17.8}, {"order": "spins opposed in none of the Mn–Mn pairs at 5.67 Å and all at 6.91 Å", "energy_meV_per_magnetic_atom": -13.7}, {"order": "spins opposed in half of the Mn–Mn pairs at 5.67 Å and half at 6.91 Å", "energy_meV_per_magnetic_atom": -12.9}, {"order": "parallel spins", "energy_meV_per_magnetic_atom": 0}]}, "measured": ["The measured magnetic order is antiferromagnetic, in a collinear pattern, at 7 K, by neutron diffraction, on a powder (Wakeshima et al., Journal of Materials Chemistry, 2000).", "The measured ordered moment of its Mn atoms is 4.21 μB, at 7 K, by neutron diffraction, on a powder (Wakeshima et al., Journal of Materials Chemistry, 2000).", "A real order can be non-collinear, or repeat over a longer distance than any of the few arrangements that are calculated.", "An ordered moment that is measured by neutrons includes the orbital part, and in an antiferromagnet is lowered by zero-point fluctuations of the spins, while a calculated one is the spin within a sphere."], "ground_state": {"method": "r²SCAN", "program": "dft", "energy_above_hull_meV_per_atom": 0}, "notes_on_the_results": {"notes": ["By their coarse meshes of k-points, the list's energies can be several meV off.", "Spins are opposed in all of the Mn–Mn pairs at 5.67 Å and in all at 6.91 Å. The spins form alternating (101) layers, 3.5 Å apart.", "This is the lowest state found from seven collinear starts. The list's distances and energies, per Mn, are from rougher runs with fewer k-points, on the structure relaxed from parallel spins. With the full k-points, and relaxed only where that promised a gain, this state lies 25 meV per Mn below parallel spins. The list leaves out further states, from −11.2 up.", "Without a U, the gap in r²SCAN of a compound with moments on an open d shell can be several times too narrow."]}}